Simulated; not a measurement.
{"formula": "CuSCN", "space_group": "Pbca", "property": "the band gap in LAK, TASK, mTASK or HLE17, semilocal stand-ins for a hybrid", "method": {"name": "a meta-GGA made for gaps, starting from the crystal as relaxed in r²SCAN", "program": "VASP 6.6.1", "settings": {"functional": "HLE17"}, "run_in": "HLE17", "in_general": "Each meta-GGA is self-consistent on the ground state's structure and magnetic order, without spin–orbit coupling. Against measured gaps, our mean signed errors for s–p semiconductors and for insulators over 4.5 eV were: TASK +0.1 and −0.5 eV, mTASK +0.4 and +0.5, LAK −0.2 and −2.4, HLE17 −0.3 and −1.7, and r²SCAN −0.6 and −2.5. All were low for oxides with empty d shells, and TASK averaged −0.7 in oxides and fluorides. VASP gives the levels, and our own scripts find the band edges. Any check in GPAW calls Libxc through a wrapper of our own for LAK and HLE17, and makes some of its PAW files afresh.", "caveats": ["HLE17's authors scaled its exchange and correlation empirically, partly to match semiconductors' measured band gaps, and this crystal may have been among those used."]}, "structure": {"cell": {"a": 6.581, "b": 10.969, "c": 7.146}, "sites": [["Cu", "8c", 0.1411, 0.1858, 0.1534], ["C", "8c", 0.1379, 0.5755, 0.7956], ["N", "8c", 0.1186, 0.0221, 0.2336], ["S", "8c", 0.1698, 0.7149, 0.8814]], "relaxed_in": "r²SCAN", "starting_structure": "a calculated one from the Materials Project"}, "values": {"band_gap_in_HLE17_in_eV": 3.12, "excess_of_the_least_direct_gap_over_the_band_gap_in_HLE17_in_eV": 0.05}, "notes_on_the_results": {"notes": ["Band gap in HLE17, by VASP, on the structure that r²SCAN gave: 3.12 eV, indirect, from Γ to a point near k = (0, 0.42, 0.39). The least direct gap is 3.17 eV, at Γ. Here k is in the reciprocal axes of the conventional cell.", "Band gap in r²SCAN itself, by our DFT code in the ground state: 2.59 eV, indirect, from Γ to a point near k = (0, 0.5, 0.41)."]}, "run_times": {"this_calculation": ["VASP, HLE17 ground state and band-edge search (32 atoms, 24 k-points): 27 min on 16 vCPUs (AMD EPYC)."]}}